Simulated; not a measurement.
{"formula": "Zr4RhSi", "space_group": "P4/mcc", "property": "orbital make-up of the electronic states", "method": {"name": "r²SCAN, with Löwdin's projections of the states", "program": "our DFT code", "known_error": "In our tests on 61 crystals, our DFT code and VASP agreed within 0.05 eV on a centre and 1 point on a share nine times in ten, but another choice of orbitals often changes a share by 10 to 60% of itself, and typically moves a centre by 0.1 eV, or by 0.3 for an early metal's d and 0.7 for a metal's p."}, "notes": ["Our DFT code projects the states on free atoms' orbitals, made orthogonal by Löwdin's method, and our own script averages over energy, so counts and shares are approximate.", "A shell's centre is the mean energy of the middle 80% of its filled states, over all its element's atoms, and its marks are the means around their 10% and 90% points. Its count includes its share of the bonds, so a formally empty shell has one too.", "Energies are from the Fermi level, and states are counted down to −12 eV, or −17 for Zr 4d and Si 3p. A shell may have gaps between its marks, so its centre is a mean and needn't be a level. Weight in a distant band can pull a mark far out, and the centre too.", "Densities of states are of both spins, and are converged to about 5%, except beside narrow peaks and in dips. Those at the Fermi level are averaged over about 0.1 eV, so beside a steep edge they take in its tail.", "The rest of the states lies in shells that aren't named, such as most elements' outer s, or in no orbital, as between the atoms. Most metals' empty p shells aren't projected on, so their neighbours' counts and shares take in part of that weight."], "structure": {"cell": {"a": 6.597, "c": 5.414}, "sites": [["Zr", "8m", 0.1606, 0.3387, 0], ["Rh", "2a", 0, 0, 0.25], ["Si", "2c", 0.5, 0.5, 0.25]], "relaxed_in": "r²SCAN", "starting_structure": "a calculated one, made by putting other elements into a structure from the Materials Project or the Crystallography Open Database and relaxing it with the learned potential PET-OMat"}, "values": {"filled_shells": {"Zr 4d": {"electrons_per_atom": 3.0, "centre_eV": -1.61, "lower_mark_eV": -4.0, "upper_mark_eV": -0.2}, "Rh 4d": {"electrons_per_atom": 8.3, "centre_eV": -2.98, "lower_mark_eV": -4.1, "upper_mark_eV": -1.2}, "Si 3p": {"electrons_per_atom": 3.0, "centre_eV": -2.92, "lower_mark_eV": -5.8, "upper_mark_eV": -1.0}}, "states_at_the_fermi_level_per_eV_per_atom": 0.89, "mean_states_per_eV_per_atom_in_ranges_from_the_fermi_level": {"−1.5 to 0 eV": 1.04, "−0.3 to 0 eV": 1.19, "0 to 0.3 eV": 0.83, "0 to 1.5 eV": 0.82}, "shares_at_the_fermi_level_percent": {"Zr 4d": 77, "Rh 4d": 6, "Si 3p": 3, "the rest": 14}, "states_at_the_fermi_level_per_eV_per_atom_of_its_element": {"Zr 4d": 1.03, "Rh 4d": 0.31, "Si 3p": 0.17}}, "ground_state": {"method": "r²SCAN", "program": "our DFT code", "energy_above_hull_meV_per_atom": 43, "magnetic_order": "none"}, "notes_on_the_results": {"notes": ["Within 1.5 eV of the Fermi level the density of states, per eV and atom and averaged over about 0.1 eV, is highest (1.33) at −0.25 eV. Within 1.5 eV of the Fermi level it is lowest (0.56) at −1.05 eV.", "The remaining notes are on the crystal's structure and ground state.", "Another structure of this formula, one from Alexandria in space group I422, lies 16 meV per atom below the crystal."]}, "run_times": {"this_property": ["Our DFT code, r²SCAN single point with density of states (12 atoms, 252 k-points, 1,200-point k-mesh for the density of states): 21 s on 16 vCPUs (AMD EPYC)."]}}